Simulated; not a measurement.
{"formula": "K2PtCl4", "space_group": "P4/mmm", "property": "orbital make-up of the electronic states", "method": {"name": "r²SCAN+rVV10, with Löwdin's projections of the states", "program": "our DFT code", "known_error": "In our tests on 61 crystals, our DFT code and VASP agreed within 0.05 eV on a centre and 1 point on a share nine times in ten, but another choice of orbitals often changes a share by 10 to 60% of itself, and typically moves a centre by 0.1 eV, or by 0.3 for an early metal's d and 0.7 for a metal's p."}, "notes": ["Our DFT code projects the states on free atoms' orbitals, made orthogonal by Löwdin's method, and our own script averages over energy, so counts and shares are approximate.", "A shell's centre is the mean energy of the middle 80% of its filled states, over all its element's atoms, and its marks are the means around their 10% and 90% points. Its count includes its share of the bonds, so a formally empty shell has one too.", "Energies are from the valence-band top, and states are counted down to −12 eV, or −17 for K 3p and Cl 3p. A shell may have gaps between its marks, so its centre is a mean and needn't be a level. Weight in a distant band can pull a mark far out, and the centre too.", "The shares of the highest filled and the lowest empty state are means over any states that are degenerate with them. Those within 0.3 eV can differ, since a flatter band nearby can outweigh that state.", "The rest of the states lies in shells that aren't named, such as most elements' outer s, or in no orbital, as between the atoms. Most metals' empty p shells aren't projected on, so their neighbours' counts and shares take in part of that weight.", "These states are calculated without spin–orbit coupling, which would split Pt 5d.", "The remaining notes are on the crystal's structure and ground state.", "In our tests on compounds of Rh, Ir, Pd, Pt or Au with oxygen or a halogen, the gap in r²SCAN+rVV10 was typically 30 to 50% narrower than HSE06's, which may itself be too wide.", "With spin–orbit coupling a gap in r²SCAN+rVV10 is usually too narrow, so it needn't be nearer the real one than the gap without."], "values": {"filled_shells": {"K 3p": {"electrons_per_atom": 6.0, "centre_eV": -12.41, "lower_mark_eV": -12.5, "upper_mark_eV": -12.3}, "Pt 5d": {"electrons_per_atom": 8.6, "centre_eV": -1.58, "lower_mark_eV": -4.8, "upper_mark_eV": -0.1}, "Cl 3p": {"electrons_per_atom": 5.5, "centre_eV": -2.87, "lower_mark_eV": -4.8, "upper_mark_eV": -1.0}}, "shares_within_0.3_eV_of_the_valence_band_top_percent": {"Pt 5d": 67, "Cl 3p": 29, "the rest": 3}, "shares_within_0.3_eV_of_the_conduction_band_bottom_percent": {"Pt 5d": 48, "Cl 3p": 42, "the rest": 10}, "shares_of_the_highest_filled_state_percent": {"Pt 5d": 82, "Cl 3p": 6, "the rest": 13}, "shares_of_the_lowest_empty_state_percent": {"Pt 5d": 48, "Cl 3p": 40, "the rest": 11}}, "structure": {"cell": {"a": 6.958, "c": 4.045}, "sites": [["K", "2e", 0, 0.5, 0.5], ["Pt", "1a", 0, 0, 0], ["Cl", "4j", 0.2351, 0.2351, 0]], "relaxed_in": "r²SCAN+rVV10", "starting_structure": "a measured one from the Crystallography Open Database"}, "ground_state": {"method": "r²SCAN+rVV10", "program": "our DFT code", "energy_above_hull_meV_per_atom": 16, "magnetic_order": "none"}, "notes_on_the_results": {"notes": ["The highest energy at which K 3p holds most of the states is −12.29 eV, and the next band begins 6.75 eV above that."]}, "run_times": {"this_property": ["Our DFT code, r²SCAN+rVV10 single point with density of states (7 atoms, 96 k-points, 896-point k-mesh for the density of states): 8 s on 16 vCPUs (AMD EPYC)."]}}